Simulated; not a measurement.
{"material": "amorphous Zr₀.₆Be₀.₄O₁.₆ on 4H-SiC", "family": "amorphous insulators on GaN and silicon carbide", "design": {"channel": "4H-SiC", "host": "Zr", "guest": "Be", "share": 0.4, "nitrogen": 0}, "what": "one periodic stack of amorphous Zr₀.₆Be₀.₄O₁.₆ and 4H-SiC(0001), with two interfaces", "formula": "Be16Zr24C120H24O76Si120", "method": "Quenched from the melt with the learned potential PET-MAD, and partly relaxed in r²SCAN with the channel's inner planes held. The barriers use this stack's line-up, HSE06 edges for the channel, and dielectric-dependent PBE0 edges for the vibrating glass. The channel is two mirrored halves, whose backs are capped with hydrogen and face each other across a gap.", "check_against_measurements": {"summary": "Barriers for holes were compared with 18 photoemission values from three groups, mostly of simple oxides on GaN. A change of insulator within one group's values was 0.63 eV off, against 1.03 eV for predicting no change, but among the metal oxides alone it was hardly better than predicting no change. Barriers for electrons failed the same check (1.6 eV off, no better than no change), and oxynitrides, the interface's own dipole and the other properties are unchecked.", "properties": {"barrier for holes": {"bar": "missed, with an error in a change of 0.63 eV, where 0.5 was allowed and predicting no change gives 1.03", "least_change_taken_as_resolved": "0.65 eV"}}, "failed": {"barrier for electrons": "an error in a change of 1.63 eV, against a bar of 0.50 and 1.60 for predicting no change"}}, "known_limit": "Against 12 measured cases on GaN and SiC, ten of this method's conduction edges were within about 0.8 eV, as often high as low. MgO's was about 3 eV too low, and that of an oxide of Al and Ti 1.5 eV too high. So a change in the barrier for electrons between insulators was no better than predicting none.", "caveats": ["By our own rule, a cell is partly crystallised if its cations' strongest Bragg peak is over half a perfect crystal's. Glassy ones have 0.15 to 0.4 of it, and some lie between.", "The hybrid's gaps of these glasses can miss those of real films by about 2 eV either way. Silica's is 9.9 eV against a measured 8.9 (Afanas'ev and Stesmans, 2000), and MgO's barriers on GaN are 2.3 eV for holes and 0.1 for electrons, against a measured 1.2 and 2.8 (Supardan and colleagues, 2019)."], "quench_ps": 13.8, "partly_crystallised": false, "strongest_bragg_peak_of_the_cations": 0.178, "barriers_ev": {"electrons": 0.312, "holes": 2.573}, "r2scan_gap_at_one_k_point_ev": 2.483, "largest_force_left_ev_angstrom": 0.074, "structure_from_learned_potential": {"lattice_angstrom": [[9.228, 5.328, 0.0], [-9.228, 5.328, 0.0], [0.0, 0.0, 44.452]], "sites_fractional": [["Si", 0.9964, 0.5019, 0.6177], ["Si", 0.1669, 0.8416, 0.617], ["Si", 0.0035, 0.0063, 0.6152], ["Si", 0.1739, 0.3438, 0.6162], ["Si", 0.3347, 0.6721, 0.6163], ["Si", 0.3339, 0.1711, 0.6144], ["Si", 0.5028, 0.5086, 0.616], ["Si", 0.6751, 0.8418, 0.6158], ["Si", 0.5003, 0.9994, 0.6186], ["Si", 0.6623, 0.3341, 0.6189], ["Si", 0.8338, 0.6676, 0.6177], ["Si", 0.8417, 0.1731, 0.6159], ["C", 0.1648, 0.6711, 0.6039], ["C", 0.3362, 0.0036, 0.6022], ["C", 0.1685, 0.1734, 0.6017], ["C", 0.3364, 0.507, 0.6015], ["C", 0.5039, 0.8369, 0.6027], ["C", 0.5011, 0.3385, 0.6026], ["C", 0.6712, 0.6725, 0.6025], ["C", 0.8386, 0.0069, 0.6009], ["C", 0.6687, 0.1692, 0.6046], ["C", 0.8303, 0.4996, 0.6033], ["C", 0.9991, 0.8362, 0.6025], ["C", 0.0048, 0.3408, 0.6023], ["Si", 0.1659, 0.6674, 0.5606], ["Si", 0.334, 0.0001, 0.56], ["Si", 0.1667, 0.1679, 0.5595], ["Si", 0.3338, 0.5012, 0.5596], ["Si", 0.5007, 0.834, 0.5602], ["Si", 0.5007, 0.3343, 0.56], ["Si", 0.6676, 0.6677, 0.5601], ["Si", 0.8341, 0.0011, 0.5593], ["Si", 0.6667, 0.167, 0.5609], ["Si", 0.8324, 0.4994, 0.5605], ["Si", 0.9994, 0.8333, 0.56], ["Si", 0.0009, 0.3348, 0.5599], ["C", 0.1667, 0.5, 0.5458], ["C", 0.3333, 0.8333, 0.5458], ["C", 0.1667, 1.0, 0.5458], ["C", 0.3333, 0.3333, 0.5458], ["C", 0.5, 0.6667, 0.5458], ["C", 0.5, 0.1667, 0.5458], ["C", 0.6667, 0.5, 0.5458], ["C", 0.8333, 0.8333, 0.5458], ["C", 0.6667, 1.0, 0.5458], ["C", 0.8333, 0.3333, 0.5458], ["C", 0.0, 0.6667, 0.5458], ["C", 0.0, 0.1667, 0.5458], ["Si", 0.1667, 0.5, 0.5032], ["Si", 0.3333, 0.8333, 0.5032], ["Si", 0.1667, 1.0, 0.5032], ["Si", 0.3333, 0.3333, 0.5032], ["Si", 0.5, 0.6667, 0.5032], ["Si", 0.5, 0.1667, 0.5032], ["Si", 0.6667, 0.5, 0.5032], ["Si", 0.8333, 0.8333, 0.5032], ["Si", 0.6667, 1.0, 0.5032], ["Si", 0.8333, 0.3333, 0.5032], ["Si", 0.0, 0.6667, 0.5032], ["Si", 0.0, 0.1667, 0.5032], ["C", 0.1667, 0.6667, 0.489], ["C", 0.3333, 0.0, 0.489], ["C", 0.1667, 0.1667, 0.489], ["C", 0.3333, 0.5, 0.489], ["C", 0.5, 0.8333, 0.489], ["C", 0.5, 0.3333, 0.489], ["C", 0.6667, 0.6667, 0.489], ["C", 0.8333, 0.0, 0.489], ["C", 0.6667, 0.1667, 0.489], ["C", 0.8333, 0.5, 0.489], ["C", 0.0, 0.8333, 0.489], ["C", 0.0, 0.3333, 0.489], ["Si", 0.1667, 0.6667, 0.4466], ["Si", 0.3333, 0.0, 0.4466], ["Si", 0.1667, 0.1667, 0.4466], ["Si", 0.3333, 0.5, 0.4466], ["Si", 0.5, 0.8333, 0.4466], ["Si", 0.5, 0.3333, 0.4466], ["Si", 0.6667, 0.6667, 0.4466], ["Si", 0.8333, 0.0, 0.4466], ["Si", 0.6667, 0.1667, 0.4466], ["Si", 0.8333, 0.5, 0.4466], ["Si", 0.0, 0.8333, 0.4466], ["Si", 0.0, 0.3333, 0.4466], ["C", 1.0, 0.5, 0.4325], ["C", 0.1667, 0.8333, 0.4325], ["C", 0.0, 0.0, 0.4325], ["C", 0.1667, 0.3333, 0.4325], ["C", 0.3333, 0.6667, 0.4325], ["C", 0.3333, 0.1667, 0.4325], ["C", 0.5, 0.5, 0.4325], ["C", 0.6667, 0.8333, 0.4325], ["C", 0.5, 1.0, 0.4325], ["C", 0.6667, 0.3333, 0.4325], ["C", 0.8333, 0.6667, 0.4325], ["C", 0.8333, 0.1667, 0.4325], ["Si", 1.0, 0.5, 0.3899], ["Si", 0.1667, 0.8333, 0.3899], ["Si", 0.0, 0.0, 0.3899], ["Si", 0.1667, 0.3333, 0.3899], ["Si", 0.3333, 0.6667, 0.3899], ["Si", 0.3333, 0.1667, 0.3899], ["Si", 0.5, 0.5, 0.3899], ["Si", 0.6667, 0.8333, 0.3899], ["Si", 0.5, 1.0, 0.3899], ["Si", 0.6667, 0.3333, 0.3899], ["Si", 0.8333, 0.6667, 0.3899], ["Si", 0.8333, 0.1667, 0.3899], ["C", 0.1667, 0.6667, 0.3757], ["C", 0.3333, 0.0, 0.3757], ["C", 0.1667, 0.1667, 0.3757], ["C", 0.3333, 0.5, 0.3757], ["C", 0.5, 0.8333, 0.3757], ["C", 0.5, 0.3333, 0.3757], ["C", 0.6667, 0.6667, 0.3757], ["C", 0.8333, 0.0, 0.3757], ["C", 0.6667, 0.1667, 0.3757], ["C", 0.8333, 0.5, 0.3757], ["C", 0.0, 0.8333, 0.3757], ["C", 0.0, 0.3333, 0.3757], ["H", 0.1667, 0.6667, 0.3517], ["H", 0.3333, 0.0, 0.3517], ["H", 0.1667, 0.1667, 0.3517], ["H", 0.3333, 0.5, 0.3517], ["H", 0.5, 0.8333, 0.3517], ["H", 0.5, 0.3333, 0.3517], ["H", 0.6667, 0.6667, 0.3517], ["H", 0.8333, 0.0, 0.3517], ["H", 0.6667, 0.1667, 0.3517], ["H", 0.8333, 0.5, 0.3517], ["H", 0.0, 0.8333, 0.3517], ["H", 0.0, 0.3333, 0.3517], ["Si", 0.9984, 0.5011, 0.0012], ["Si", 0.1671, 0.8317, 0.9995], ["Si", 0.9972, 0.997, 0.998], ["Si", 0.1638, 0.331, 0.9999], ["Si", 0.3312, 0.6638, 0.0007], ["Si", 0.3305, 0.1638, 0.001], ["Si", 0.4952, 0.4955, 0.9983], ["Si", 0.6625, 0.8322, 0.0002], ["Si", 0.4971, 0.0016, 0.9982], ["Si", 0.6657, 0.333, 0.0001], ["Si", 0.8318, 0.6634, 0.0008], ["Si", 0.8302, 0.1669, 0.9977], ["C", 0.1654, 0.6659, 0.0145], ["C", 0.3315, 0.9985, 0.0141], ["C", 0.163, 0.1637, 0.0136], ["C", 0.3315, 0.4973, 0.014], ["C", 0.4971, 0.8342, 0.0132], ["C", 0.498, 0.3319, 0.0137], ["C", 0.6626, 0.6635, 0.0134], ["C", 0.8319, 0.0006, 0.0128], ["C", 0.6645, 0.165, 0.0133], ["C", 0.8317, 0.4987, 0.0149], ["C", 0.9997, 0.8324, 0.0135], ["C", 0.9976, 0.3323, 0.0133], ["Si", 0.1664, 0.6667, 0.0568], ["Si", 0.3332, 0.9997, 0.0566], ["Si", 0.1656, 0.1658, 0.0564], ["Si", 0.3333, 0.4994, 0.0565], ["Si", 0.4997, 0.8341, 0.0562], ["Si", 0.4998, 0.3334, 0.0564], ["Si", 0.6656, 0.6658, 0.0563], ["Si", 0.8334, 0.0006, 0.0559], ["Si", 0.6663, 0.166, 0.0561], ["Si", 0.8331, 0.4998, 0.057], ["Si", 0.0002, 0.8336, 0.0562], ["Si", 0.9994, 0.3328, 0.0563], ["C", 0.1667, 0.5, 0.0707], ["C", 0.3333, 0.8333, 0.0707], ["C", 0.1667, 1.0, 0.0707], ["C", 0.3333, 0.3333, 0.0707], ["C", 0.5, 0.6667, 0.0707], ["C", 0.5, 0.1667, 0.0707], ["C", 0.6667, 0.5, 0.0707], ["C", 0.8333, 0.8333, 0.0707], ["C", 0.6667, 1.0, 0.0707], ["C", 0.8333, 0.3333, 0.0707], ["C", 0.0, 0.6667, 0.0707], ["C", 0.0, 0.1667, 0.0707], ["Si", 0.1667, 0.5, 0.1133], ["Si", 0.3333, 0.8333, 0.1133], ["Si", 0.1667, 1.0, 0.1133], ["Si", 0.3333, 0.3333, 0.1133], ["Si", 0.5, 0.6667, 0.1133], ["Si", 0.5, 0.1667, 0.1133], ["Si", 0.6667, 0.5, 0.1133], ["Si", 0.8333, 0.8333, 0.1133], ["Si", 0.6667, 1.0, 0.1133], ["Si", 0.8333, 0.3333, 0.1133], ["Si", 0.0, 0.6667, 0.1133], ["Si", 0.0, 0.1667, 0.1133], ["C", 0.1667, 0.6667, 0.1275], ["C", 0.3333, 0.0, 0.1275], ["C", 0.1667, 0.1667, 0.1275], ["C", 0.3333, 0.5, 0.1275], ["C", 0.5, 0.8333, 0.1275], ["C", 0.5, 0.3333, 0.1275], ["C", 0.6667, 0.6667, 0.1275], ["C", 0.8333, 0.0, 0.1275], ["C", 0.6667, 0.1667, 0.1275], ["C", 0.8333, 0.5, 0.1275], ["C", 0.0, 0.8333, 0.1275], ["C", 0.0, 0.3333, 0.1275], ["Si", 0.1667, 0.6667, 0.1699], ["Si", 0.3333, 0.0, 0.1699], ["Si", 0.1667, 0.1667, 0.1699], ["Si", 0.3333, 0.5, 0.1699], ["Si", 0.5, 0.8333, 0.1699], ["Si", 0.5, 0.3333, 0.1699], ["Si", 0.6667, 0.6667, 0.1699], ["Si", 0.8333, 0.0, 0.1699], ["Si", 0.6667, 0.1667, 0.1699], ["Si", 0.8333, 0.5, 0.1699], ["Si", 0.0, 0.8333, 0.1699], ["Si", 0.0, 0.3333, 0.1699], ["C", 1.0, 0.5, 0.184], ["C", 0.1667, 0.8333, 0.184], ["C", 0.0, 0.0, 0.184], ["C", 0.1667, 0.3333, 0.184], ["C", 0.3333, 0.6667, 0.184], ["C", 0.3333, 0.1667, 0.184], ["C", 0.5, 0.5, 0.184], ["C", 0.6667, 0.8333, 0.184], ["C", 0.5, 1.0, 0.184], ["C", 0.6667, 0.3333, 0.184], ["C", 0.8333, 0.6667, 0.184], ["C", 0.8333, 0.1667, 0.184], ["Si", 1.0, 0.5, 0.2266], ["Si", 0.1667, 0.8333, 0.2266], ["Si", 0.0, 0.0, 0.2266], ["Si", 0.1667, 0.3333, 0.2266], ["Si", 0.3333, 0.6667, 0.2266], ["Si", 0.3333, 0.1667, 0.2266], ["Si", 0.5, 0.5, 0.2266], ["Si", 0.6667, 0.8333, 0.2266], ["Si", 0.5, 1.0, 0.2266], ["Si", 0.6667, 0.3333, 0.2266], ["Si", 0.8333, 0.6667, 0.2266], ["Si", 0.8333, 0.1667, 0.2266], ["C", 0.1667, 0.6667, 0.2408], ["C", 0.3333, 0.0, 0.2408], ["C", 0.1667, 0.1667, 0.2408], ["C", 0.3333, 0.5, 0.2408], ["C", 0.5, 0.8333, 0.2408], ["C", 0.5, 0.3333, 0.2408], ["C", 0.6667, 0.6667, 0.2408], ["C", 0.8333, 0.0, 0.2408], ["C", 0.6667, 0.1667, 0.2408], ["C", 0.8333, 0.5, 0.2408], ["C", 0.0, 0.8333, 0.2408], ["C", 0.0, 0.3333, 0.2408], ["H", 0.1667, 0.6667, 0.2648], ["H", 0.3333, 0.0, 0.2648], ["H", 0.1667, 0.1667, 0.2648], ["H", 0.3333, 0.5, 0.2648], ["H", 0.5, 0.8333, 0.2648], ["H", 0.5, 0.3333, 0.2648], ["H", 0.6667, 0.6667, 0.2648], ["H", 0.8333, 0.0, 0.2648], ["H", 0.6667, 0.1667, 0.2648], ["H", 0.8333, 0.5, 0.2648], ["H", 0.0, 0.8333, 0.2648], ["H", 0.0, 0.3333, 0.2648], ["Zr", 0.3689, 0.8174, 0.8782], ["O", 0.5818, 0.8488, 0.8752], ["O", 0.2209, 0.8078, 0.9095], ["O", 0.502, 0.5242, 0.6521], ["Be", 0.189, 0.6779, 0.7125], ["Zr", 0.3056, 0.2448, 0.8663], ["O", 0.1973, 0.9751, 0.7597], ["O", 0.3241, 0.1595, 0.9634], ["Zr", 0.9477, 0.3611, 0.7537], ["O", 0.3152, 0.1606, 0.6512], ["O", 0.7059, 0.7076, 0.905], ["O", 0.2253, 0.243, 0.7753], ["O", 0.8083, 0.0023, 0.6984], ["O", 0.9048, 0.4523, 0.7878], ["Be", 0.183, 0.8521, 0.6879], ["O", 0.5254, 0.3326, 0.7722], ["O", 0.0488, 0.6987, 0.7034], ["O", 0.6557, 0.3762, 0.7154], ["O", 0.0122, 0.0186, 0.6528], ["Zr", 0.6971, 0.0261, 0.8493], ["O", 0.4528, 0.0314, 0.8907], ["O", 0.321, 0.6535, 0.9641], ["O", 0.7577, 0.6517, 0.7225], ["O", 0.4715, 0.9545, 0.8377], ["Zr", 0.7586, 0.7186, 0.8071], ["O", 0.4895, 0.4176, 0.8834], ["O", 0.2435, 0.6901, 0.7462], ["Be", 0.1622, 0.0234, 0.665], ["O", 0.1606, 0.8705, 0.653], ["Be", 0.4604, 0.0882, 0.8548], ["Zr", 0.0298, 0.6096, 0.8225], ["O", 0.0887, 0.4534, 0.8319], ["O", 0.1467, 0.2527, 0.8416], ["O", 0.4717, 0.0871, 0.7854], ["O", 0.5746, 0.5831, 0.7841], ["O", 0.6622, 0.828, 0.9633], ["Be", 0.841, 0.8083, 0.7372], ["O", 0.6023, 0.2387, 0.8448], ["O", 0.406, 0.3464, 0.8213], ["O", 0.6801, 0.343, 0.9637], ["O", 0.7167, 0.8765, 0.6516], ["O", 0.9965, 0.5084, 0.9635], ["Zr", 0.0548, 0.3473, 0.8732], ["Be", 0.9466, 0.0645, 0.7171], ["Be", 0.6696, 0.8746, 0.6852], ["O", 0.1944, 0.5271, 0.7033], ["O", 0.677, 0.6445, 0.8486], ["Be", 0.4188, 0.8336, 0.6747], ["O", 0.1671, 0.3228, 0.9627], ["O", 0.3817, 0.5713, 0.8403], ["O", 0.7524, 0.1455, 0.8108], ["O", 0.4886, 0.1067, 0.7212], ["O", 0.7469, 0.9069, 0.8203], ["O", 0.7293, 0.3623, 0.9005], ["Zr", 0.3811, 0.9114, 0.7495], ["O", 0.3385, 0.6391, 0.9015], ["Zr", 0.6913, 0.4467, 0.8646], ["Zr", 0.4626, 0.2203, 0.6869], ["Zr", 0.7479, 0.0029, 0.7778], ["O", 0.6999, 0.4742, 0.8145], ["Zr", 0.3125, 0.3178, 0.9368], ["O", 0.2074, 0.3279, 0.8971], ["O", 0.9076, 0.5629, 0.8565], ["O", 0.9761, 0.4832, 0.6548], ["O", 0.9093, 0.4008, 0.7114], ["O", 0.4844, 0.0109, 0.9611], ["O", 0.2153, 0.749, 0.8461], ["O", 0.2919, 0.1462, 0.9075], ["O", 0.3356, 0.6792, 0.6528], ["Zr", 0.5266, 0.6337, 0.8784], ["Be", 0.6303, 0.2352, 0.7323], ["O", 0.8329, 0.6515, 0.6544], ["Zr", 0.8277, 0.3441, 0.9364], ["Be", 0.1348, 0.9886, 0.7286], ["Zr", 0.0254, 0.3452, 0.6821], ["O", 0.9847, 0.9814, 0.9609], ["O", 0.978, 0.9449, 0.7265], ["Be", 0.1155, 0.8441, 0.7822], ["O", 0.8304, 0.6623, 0.9637], ["O", 0.8293, 0.1837, 0.9607], ["Be", 0.547, 0.4426, 0.8013], ["O", 0.5556, 0.9061, 0.759], ["O", 0.9695, 0.7548, 0.7993], ["Zr", 0.558, 0.4911, 0.7392], ["O", 0.9441, 0.1685, 0.7644], ["O", 0.4752, 0.4735, 0.9611], ["O", 0.8755, 0.1734, 0.6525], ["O", 0.2162, 0.0206, 0.6983], ["Zr", 0.1782, 0.6319, 0.9343], ["O", 0.1813, 0.8292, 0.9624], ["O", 0.2381, 0.8197, 0.793], ["Zr", 0.3302, 0.1521, 0.7941], ["Zr", 0.3365, 0.006, 0.9324], ["Zr", 0.3891, 0.5544, 0.6848], ["Be", 0.1178, 0.2562, 0.7542], ["Zr", 0.6745, 0.2779, 0.7982], ["O", 0.3116, 0.8336, 0.7], ["Zr", 0.8489, 0.5509, 0.6908], ["O", 0.4878, 0.9815, 0.6549], ["O", 0.7893, 0.8402, 0.7674], ["O", 0.0628, 0.2343, 0.7165], ["Zr", 0.8072, 0.8059, 0.9414], ["O", 0.6384, 0.3251, 0.6559], ["O", 0.3118, 0.0841, 0.8402], ["Be", 0.3199, 0.86, 0.8223], ["O", 0.1878, 0.368, 0.6533], ["O", 0.8622, 0.1727, 0.8739], ["O", 0.0284, 0.4518, 0.909], ["O", 0.727, 0.2201, 0.7559], ["Be", 0.8646, 0.0205, 0.6641], ["O", 0.1654, 0.4316, 0.7654], ["O", 0.5157, 0.7724, 0.6923], ["Be", 0.2733, 0.561, 0.7422], ["O", 0.4193, 0.5645, 0.733], ["O", 0.4182, 0.3684, 0.703], ["Zr", 0.2523, 0.4198, 0.8118]]}, "structure_after_r2scan": {"lattice_angstrom": [[9.228, 5.328, 0.0], [-9.228, 5.328, 0.0], [0.0, 0.0, 44.452]], "sites_fractional": [["Si", 0.9957, 0.4968, 0.6176], ["Si", 0.1656, 0.8362, 0.6168], ["Si", 0.0027, 0.0016, 0.6153], ["Si", 0.1735, 0.3394, 0.6161], ["Si", 0.3343, 0.6679, 0.6162], ["Si", 0.3323, 0.166, 0.6147], ["Si", 0.5024, 0.5044, 0.616], ["Si", 0.6733, 0.8369, 0.6155], ["Si", 0.4985, 0.9953, 0.6188], ["Si", 0.6625, 0.3303, 0.6186], ["Si", 0.8333, 0.6633, 0.6178], ["Si", 0.8396, 0.1676, 0.6159], ["C", 0.1644, 0.6667, 0.604], ["C", 0.3351, 0.9996, 0.6023], ["C", 0.1678, 0.1695, 0.6019], ["C", 0.336, 0.5033, 0.6016], ["C", 0.5028, 0.8336, 0.6028], ["C", 0.5, 0.3342, 0.6029], ["C", 0.6705, 0.6685, 0.6026], ["C", 0.8375, 0.0025, 0.601], ["C", 0.6676, 0.1651, 0.6048], ["C", 0.8304, 0.4962, 0.6033], ["C", 0.9984, 0.8322, 0.6025], ["C", 0.0036, 0.3359, 0.6025], ["Si", 0.1657, 0.6665, 0.5605], ["Si", 0.3339, 0.9995, 0.56], ["Si", 0.1666, 0.1673, 0.5595], ["Si", 0.3337, 0.5006, 0.5596], ["Si", 0.5005, 0.8335, 0.5602], ["Si", 0.5003, 0.3335, 0.5601], ["Si", 0.6676, 0.667, 0.56], ["Si", 0.8342, 0.0004, 0.5592], ["Si", 0.6665, 0.1662, 0.5608], ["Si", 0.8324, 0.4989, 0.5604], ["Si", 0.9991, 0.8326, 0.56], ["Si", 0.0007, 0.334, 0.5599], ["C", 0.1667, 0.5, 0.5458], ["C", 0.3333, 0.8333, 0.5458], ["C", 0.1667, 1.0, 0.5458], ["C", 0.3333, 0.3333, 0.5458], ["C", 0.5, 0.6667, 0.5458], ["C", 0.5, 0.1667, 0.5458], ["C", 0.6667, 0.5, 0.5458], ["C", 0.8333, 0.8333, 0.5458], ["C", 0.6667, 1.0, 0.5458], ["C", 0.8333, 0.3333, 0.5458], ["C", 0.0, 0.6667, 0.5458], ["C", 0.0, 0.1667, 0.5458], ["Si", 0.1667, 0.5, 0.5032], ["Si", 0.3333, 0.8333, 0.5032], ["Si", 0.1667, 1.0, 0.5032], ["Si", 0.3333, 0.3333, 0.5032], ["Si", 0.5, 0.6667, 0.5032], ["Si", 0.5, 0.1667, 0.5032], ["Si", 0.6667, 0.5, 0.5032], ["Si", 0.8333, 0.8333, 0.5032], ["Si", 0.6667, 1.0, 0.5032], ["Si", 0.8333, 0.3333, 0.5032], ["Si", 0.0, 0.6667, 0.5032], ["Si", 0.0, 0.1667, 0.5032], ["C", 0.1667, 0.6667, 0.489], ["C", 0.3333, 0.0, 0.489], ["C", 0.1667, 0.1667, 0.489], ["C", 0.3333, 0.5, 0.489], ["C", 0.5, 0.8333, 0.489], ["C", 0.5, 0.3333, 0.489], ["C", 0.6667, 0.6667, 0.489], ["C", 0.8333, 0.0, 0.489], ["C", 0.6667, 0.1667, 0.489], ["C", 0.8333, 0.5, 0.489], ["C", 0.0, 0.8333, 0.489], ["C", 0.0, 0.3333, 0.489], ["Si", 0.1667, 0.6667, 0.4466], ["Si", 0.3333, 0.0, 0.4466], ["Si", 0.1667, 0.1667, 0.4466], ["Si", 0.3333, 0.5, 0.4466], ["Si", 0.5, 0.8333, 0.4466], ["Si", 0.5, 0.3333, 0.4466], ["Si", 0.6667, 0.6667, 0.4466], ["Si", 0.8333, 0.0, 0.4466], ["Si", 0.6667, 0.1667, 0.4466], ["Si", 0.8333, 0.5, 0.4466], ["Si", 0.0, 0.8333, 0.4466], ["Si", 0.0, 0.3333, 0.4466], ["C", 1.0, 0.5, 0.4325], ["C", 0.1667, 0.8333, 0.4325], ["C", 0.0, 0.0, 0.4325], ["C", 0.1667, 0.3333, 0.4325], ["C", 0.3333, 0.6667, 0.4325], ["C", 0.3333, 0.1667, 0.4325], ["C", 0.5, 0.5, 0.4325], ["C", 0.6667, 0.8333, 0.4325], ["C", 0.5, 1.0, 0.4325], ["C", 0.6667, 0.3333, 0.4325], ["C", 0.8333, 0.6667, 0.4325], ["C", 0.8333, 0.1667, 0.4325], ["Si", 1.0, 0.5, 0.3899], ["Si", 0.1667, 0.8333, 0.3899], ["Si", 0.0, 0.0, 0.3899], ["Si", 0.1667, 0.3333, 0.3899], ["Si", 0.3333, 0.6667, 0.3899], ["Si", 0.3333, 0.1667, 0.3899], ["Si", 0.5, 0.5, 0.3899], ["Si", 0.6667, 0.8333, 0.3899], ["Si", 0.5, 1.0, 0.3899], ["Si", 0.6667, 0.3333, 0.3899], ["Si", 0.8333, 0.6667, 0.3899], ["Si", 0.8333, 0.1667, 0.3899], ["C", 0.1667, 0.6667, 0.3757], ["C", 0.3333, 0.0, 0.3757], ["C", 0.1667, 0.1667, 0.3757], ["C", 0.3333, 0.5, 0.3757], ["C", 0.5, 0.8333, 0.3757], ["C", 0.5, 0.3333, 0.3757], ["C", 0.6667, 0.6667, 0.3757], ["C", 0.8333, 0.0, 0.3757], ["C", 0.6667, 0.1667, 0.3757], ["C", 0.8333, 0.5, 0.3757], ["C", 0.0, 0.8333, 0.3757], ["C", 0.0, 0.3333, 0.3757], ["H", 0.1667, 0.6667, 0.3517], ["H", 0.3333, 0.0, 0.3517], ["H", 0.1667, 0.1667, 0.3517], ["H", 0.3333, 0.5, 0.3517], ["H", 0.5, 0.8333, 0.3517], ["H", 0.5, 0.3333, 0.3517], ["H", 0.6667, 0.6667, 0.3517], ["H", 0.8333, 0.0, 0.3517], ["H", 0.6667, 0.1667, 0.3517], ["H", 0.8333, 0.5, 0.3517], ["H", 0.0, 0.8333, 0.3517], ["H", 0.0, 0.3333, 0.3517], ["Si", 1.0, 0.5011, 0.0005], ["Si", 0.1651, 0.8353, 0.0001], ["Si", 0.996, 0.9967, 0.9982], ["Si", 0.1665, 0.334, 0.9991], ["Si", 0.3329, 0.666, 0.0015], ["Si", 0.3323, 0.1637, 0.0013], ["Si", 0.4954, 0.4944, 0.9984], ["Si", 0.6628, 0.831, 0.0005], ["Si", 0.497, 0.0005, 0.9992], ["Si", 0.667, 0.3331, 0.0004], ["Si", 0.8317, 0.6644, 0.0012], ["Si", 0.83, 0.1651, 0.9987], ["C", 0.1654, 0.6674, 0.0141], ["C", 0.3322, 0.9991, 0.0149], ["C", 0.1641, 0.1654, 0.0128], ["C", 0.3324, 0.4981, 0.0141], ["C", 0.4988, 0.8346, 0.0139], ["C", 0.4993, 0.3318, 0.0139], ["C", 0.6623, 0.6625, 0.0137], ["C", 0.8314, 0.9996, 0.0133], ["C", 0.6648, 0.165, 0.0137], ["C", 0.8336, 0.4995, 0.0145], ["C", 0.9981, 0.833, 0.0142], ["C", 0.9991, 0.3324, 0.013], ["Si", 0.166, 0.6668, 0.0566], ["Si", 0.3334, 0.9998, 0.0569], ["Si", 0.1656, 0.1662, 0.0561], ["Si", 0.3333, 0.4992, 0.0565], ["Si", 0.5001, 0.8341, 0.0565], ["Si", 0.5001, 0.3332, 0.0565], ["Si", 0.6652, 0.6653, 0.0563], ["Si", 0.8331, 0.0002, 0.0561], ["Si", 0.6661, 0.1659, 0.0563], ["Si", 0.8336, 0.5, 0.0568], ["Si", 0.9998, 0.8336, 0.0565], ["Si", 1.0, 0.3329, 0.0561], ["C", 0.1667, 0.5, 0.0707], ["C", 0.3333, 0.8333, 0.0707], ["C", 0.1667, 1.0, 0.0707], ["C", 0.3333, 0.3333, 0.0707], ["C", 0.5, 0.6667, 0.0707], ["C", 0.5, 0.1667, 0.0707], ["C", 0.6667, 0.5, 0.0707], ["C", 0.8333, 0.8333, 0.0707], ["C", 0.6667, 1.0, 0.0707], ["C", 0.8333, 0.3333, 0.0707], ["C", 0.0, 0.6667, 0.0707], ["C", 0.0, 0.1667, 0.0707], ["Si", 0.1667, 0.5, 0.1133], ["Si", 0.3333, 0.8333, 0.1133], ["Si", 0.1667, 1.0, 0.1133], ["Si", 0.3333, 0.3333, 0.1133], ["Si", 0.5, 0.6667, 0.1133], ["Si", 0.5, 0.1667, 0.1133], ["Si", 0.6667, 0.5, 0.1133], ["Si", 0.8333, 0.8333, 0.1133], ["Si", 0.6667, 1.0, 0.1133], ["Si", 0.8333, 0.3333, 0.1133], ["Si", 0.0, 0.6667, 0.1133], ["Si", 0.0, 0.1667, 0.1133], ["C", 0.1667, 0.6667, 0.1275], ["C", 0.3333, 0.0, 0.1275], ["C", 0.1667, 0.1667, 0.1275], ["C", 0.3333, 0.5, 0.1275], ["C", 0.5, 0.8333, 0.1275], ["C", 0.5, 0.3333, 0.1275], ["C", 0.6667, 0.6667, 0.1275], ["C", 0.8333, 0.0, 0.1275], ["C", 0.6667, 0.1667, 0.1275], ["C", 0.8333, 0.5, 0.1275], ["C", 0.0, 0.8333, 0.1275], ["C", 0.0, 0.3333, 0.1275], ["Si", 0.1667, 0.6667, 0.1699], ["Si", 0.3333, 0.0, 0.1699], ["Si", 0.1667, 0.1667, 0.1699], ["Si", 0.3333, 0.5, 0.1699], ["Si", 0.5, 0.8333, 0.1699], ["Si", 0.5, 0.3333, 0.1699], ["Si", 0.6667, 0.6667, 0.1699], ["Si", 0.8333, 0.0, 0.1699], ["Si", 0.6667, 0.1667, 0.1699], ["Si", 0.8333, 0.5, 0.1699], ["Si", 0.0, 0.8333, 0.1699], ["Si", 0.0, 0.3333, 0.1699], ["C", 1.0, 0.5, 0.184], ["C", 0.1667, 0.8333, 0.184], ["C", 0.0, 0.0, 0.184], ["C", 0.1667, 0.3333, 0.184], ["C", 0.3333, 0.6667, 0.184], ["C", 0.3333, 0.1667, 0.184], ["C", 0.5, 0.5, 0.184], ["C", 0.6667, 0.8333, 0.184], ["C", 0.5, 1.0, 0.184], ["C", 0.6667, 0.3333, 0.184], ["C", 0.8333, 0.6667, 0.184], ["C", 0.8333, 0.1667, 0.184], ["Si", 1.0, 0.5, 0.2266], ["Si", 0.1667, 0.8333, 0.2266], ["Si", 0.0, 0.0, 0.2266], ["Si", 0.1667, 0.3333, 0.2266], ["Si", 0.3333, 0.6667, 0.2266], ["Si", 0.3333, 0.1667, 0.2266], ["Si", 0.5, 0.5, 0.2266], ["Si", 0.6667, 0.8333, 0.2266], ["Si", 0.5, 1.0, 0.2266], ["Si", 0.6667, 0.3333, 0.2266], ["Si", 0.8333, 0.6667, 0.2266], ["Si", 0.8333, 0.1667, 0.2266], ["C", 0.1667, 0.6667, 0.2408], ["C", 0.3333, 0.0, 0.2408], ["C", 0.1667, 0.1667, 0.2408], ["C", 0.3333, 0.5, 0.2408], ["C", 0.5, 0.8333, 0.2408], ["C", 0.5, 0.3333, 0.2408], ["C", 0.6667, 0.6667, 0.2408], ["C", 0.8333, 0.0, 0.2408], ["C", 0.6667, 0.1667, 0.2408], ["C", 0.8333, 0.5, 0.2408], ["C", 0.0, 0.8333, 0.2408], ["C", 0.0, 0.3333, 0.2408], ["H", 0.1667, 0.6667, 0.2648], ["H", 0.3333, 0.0, 0.2648], ["H", 0.1667, 0.1667, 0.2648], ["H", 0.3333, 0.5, 0.2648], ["H", 0.5, 0.8333, 0.2648], ["H", 0.5, 0.3333, 0.2648], ["H", 0.6667, 0.6667, 0.2648], ["H", 0.8333, 0.0, 0.2648], ["H", 0.6667, 0.1667, 0.2648], ["H", 0.8333, 0.5, 0.2648], ["H", 0.0, 0.8333, 0.2648], ["H", 0.0, 0.3333, 0.2648], ["Zr", 0.367, 0.786, 0.8803], ["O", 0.5768, 0.8191, 0.8765], ["O", 0.2314, 0.7608, 0.9153], ["O", 0.5034, 0.5178, 0.6523], ["Be", 0.1838, 0.6595, 0.7123], ["Zr", 0.3014, 0.2123, 0.8669], ["O", 0.1916, 0.9361, 0.7592], ["O", 0.3296, 0.1579, 0.9637], ["Zr", 0.9446, 0.3337, 0.7529], ["O", 0.3125, 0.1502, 0.6517], ["O", 0.7045, 0.687, 0.9058], ["O", 0.2181, 0.2089, 0.7745], ["O", 0.8067, 0.9879, 0.6984], ["O", 0.9024, 0.4167, 0.7885], ["Be", 0.177, 0.8346, 0.6875], ["O", 0.5189, 0.2989, 0.771], ["O", 0.0445, 0.6812, 0.7033], ["O", 0.6532, 0.3537, 0.7152], ["O", 0.0102, 0.0102, 0.6532], ["Zr", 0.6898, 0.9866, 0.8482], ["O", 0.4356, 0.9968, 0.8904], ["O", 0.3285, 0.6594, 0.9652], ["O", 0.753, 0.6281, 0.7219], ["O", 0.4636, 0.9197, 0.8387], ["Zr", 0.752, 0.6807, 0.8061], ["O", 0.4848, 0.3887, 0.8841], ["O", 0.2398, 0.6697, 0.7462], ["Be", 0.16, 0.0115, 0.6652], ["O", 0.1571, 0.8595, 0.653], ["Be", 0.452, 0.053, 0.8547], ["Zr", 0.0335, 0.5792, 0.8218], ["O", 0.0916, 0.4231, 0.8313], ["O", 0.1479, 0.2232, 0.8412], ["O", 0.4633, 0.0535, 0.7854], ["O", 0.5637, 0.5478, 0.7836], ["O", 0.6625, 0.8225, 0.9636], ["Be", 0.838, 0.7836, 0.7365], ["O", 0.5935, 0.2055, 0.8445], ["O", 0.4033, 0.3131, 0.8207], ["O", 0.6836, 0.3416, 0.9639], ["O", 0.713, 0.8677, 0.6515], ["O", 0.0021, 0.4995, 0.9625], ["Zr", 0.0457, 0.3073, 0.8718], ["Be", 0.9463, 0.0471, 0.7165], ["Be", 0.6668, 0.8624, 0.685], ["O", 0.1917, 0.5116, 0.7034], ["O", 0.6856, 0.6146, 0.8491], ["Be", 0.4161, 0.8231, 0.6744], ["O", 0.1781, 0.3403, 0.961], ["O", 0.3881, 0.5457, 0.8387], ["O", 0.7411, 0.1088, 0.8101], ["O", 0.4865, 0.0843, 0.7208], ["O", 0.7382, 0.8693, 0.8194], ["O", 0.7223, 0.3359, 0.9004], ["Zr", 0.3828, 0.8899, 0.7481], ["O", 0.344, 0.5944, 0.9013], ["Zr", 0.6887, 0.4138, 0.8635], ["Zr", 0.4645, 0.2001, 0.6859], ["Zr", 0.7461, 0.9714, 0.7771], ["O", 0.6925, 0.4412, 0.8128], ["Zr", 0.3184, 0.3054, 0.9364], ["O", 0.1969, 0.2917, 0.8968], ["O", 0.9028, 0.5209, 0.8547], ["O", 0.9743, 0.4725, 0.6549], ["O", 0.9075, 0.3842, 0.7114], ["O", 0.4831, 0.0044, 0.9622], ["O", 0.2096, 0.7139, 0.8493], ["O", 0.2863, 0.1204, 0.9084], ["O", 0.3365, 0.6722, 0.6529], ["Zr", 0.5342, 0.6073, 0.8782], ["Be", 0.6268, 0.2139, 0.7321], ["O", 0.8325, 0.6442, 0.6546], ["Zr", 0.8257, 0.3318, 0.9371], ["Be", 0.1299, 0.9622, 0.7289], ["Zr", 0.0215, 0.331, 0.6814], ["O", 0.9805, 0.982, 0.9614], ["O", 0.9742, 0.9262, 0.7272], ["Be", 0.1085, 0.8056, 0.7816], ["O", 0.8282, 0.6648, 0.9643], ["O", 0.8272, 0.1757, 0.9616], ["Be", 0.5397, 0.4064, 0.7995], ["O", 0.5534, 0.88, 0.7589], ["O", 0.9601, 0.7157, 0.798], ["Zr", 0.5526, 0.4654, 0.7383], ["O", 0.9412, 0.143, 0.7648], ["O", 0.4734, 0.4661, 0.9614], ["O", 0.8709, 0.1626, 0.6527], ["O", 0.2108, 0.0022, 0.6986], ["Zr", 0.19, 0.5702, 0.9331], ["O", 0.1722, 0.8512, 0.9637], ["O", 0.2237, 0.7801, 0.7961], ["Zr", 0.3226, 0.1193, 0.794], ["Zr", 0.3267, 0.979, 0.9342], ["Zr", 0.3876, 0.5429, 0.6842], ["Be", 0.1154, 0.2334, 0.7541], ["Zr", 0.67, 0.2464, 0.7975], ["O", 0.3062, 0.8162, 0.6998], ["Zr", 0.8446, 0.5327, 0.6894], ["O", 0.4838, 0.9774, 0.6555], ["O", 0.7844, 0.807, 0.7672], ["O", 0.0576, 0.2181, 0.7164], ["Zr", 0.8081, 0.8061, 0.9409], ["O", 0.6427, 0.3205, 0.6559], ["O", 0.3031, 0.0497, 0.8401], ["Be", 0.3099, 0.825, 0.8248], ["O", 0.1884, 0.3617, 0.6534], ["O", 0.858, 0.1278, 0.8721], ["O", 0.0173, 0.4071, 0.908], ["O", 0.7235, 0.1956, 0.7551], ["Be", 0.8609, 0.0091, 0.6638], ["O", 0.1648, 0.4073, 0.7648], ["O", 0.5134, 0.7625, 0.693], ["Be", 0.2683, 0.5384, 0.7413], ["O", 0.4162, 0.5435, 0.7321], ["O", 0.4174, 0.3472, 0.7021], ["Zr", 0.2565, 0.3945, 0.8115]]}, "definitions": "The barrier for holes is the channel's valence edge less the insulator's, and that for electrons is the insulator's conduction edge less the channel's. By our own rule, the glass's valence edge passes over one filled level for every 20 anions, which in oxides usually puts it 0.2 to 0.7 eV under the highest, and with nitrogen can put it further. Its conduction edge passes over up to as many empty levels that are spread over fewer than ten atoms.", "run_times": ["r²SCAN and HSE06 on the channel's crystal (8 atoms): 8 s on 16 vCPUs (Intel Xeon).", "melt, quench and vibrations of the glass with PET-MAD, 6 runs (112 atoms): 928 to 2,908 s each on 4 vCPUs (AMD EPYC, Intel Xeon).", "r²SCAN relaxation of the glass in the DFT code, 6 runs (112 atoms): 123 to 518 s each on 16 vCPUs (AMD EPYC, Intel Xeon).", "levels of the glass in the DFT code, once with HSE06 and twice with dielectric-dependent PBE0, 6 runs (112 atoms): 286 to 449 s each on 16 vCPUs (AMD EPYC, Intel Xeon).", "melt and quench of the insulator on the channel with PET-MAD, 10 runs (284 atoms): 678 to 1,928 s each on 16 vCPUs (Intel Xeon).", "r²SCAN relaxation of the stack in the DFT code, 10 runs (380 atoms): 166 to 550 s each on 16 vCPUs (AMD EPYC, Intel Xeon)."]}